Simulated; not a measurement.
{"material": "amorphous In₆₂Si₂₃Ga₁₅ oxide", "family": "amorphous oxide semiconductors", "design": {"base": "In", "second": "Ga", "second_percent": 15, "third": "Si", "third_percent": 23, "fourth": null, "fourth_percent": 0}, "nominal_atomic_percent": {"Ga": 5.74, "In": 23.71, "O": 61.76, "Si": 8.8}, "method": "One cell of this glass, which learned potentials quenched from the melt and DFT then relaxed. One cell's values scatter about the glass's. Springs kept the hot anions from pairing. So fast a quench leaves more disorder than a real glass has, and the composition may really crystallise or unmix. VASP then calculated the cells in r²SCAN+rVV10 at one k-point, without spin. A cell counts as relaxed if no force is over 0.15 eV/Å. A learned potential proposes how the ions follow a strain or a field, and directions in which it slides are pinned. That can leave one cell's modulus a fifth too high. The moduli are Voigt's averages, an upper bound. Neighbours are counted within 1.32 times the cation's usual distance to its three nearest anions, and their means are over the cations. The mean bond length averages each kind of bond's median. The formation energy is from the elements' crystals and molecules, whose runs had their own cutoff and k-meshes, with no correction. The electrons' responses are plain r²SCAN's. ε∞ is from our DFT code, by perturbation theory on a 3×3×3 mesh, with the cells as VASP had relaxed them. The ions' part of κ is VASP's, with Born charges from a finite field at one k-point. The spectrum is VASP's, of independent electrons on a 3×3×3 mesh, with the empty bands raised by HSE06's shift. Tauc's line is fitted where α is 30,000 to 200,000 per cm, and no gap is given where it ends well below the cells' lowest transitions. The index is at 633 nm, from our DFT code's ε∞, with that spectrum's dispersion.", "check_against_measurements": {"summary": "Against measurements on dense films and bulk glasses of oxides and oxynitrides, this method's mean error, and its root-mean-square error in a change, were: density 1% low and 5% (45 cases); Young's modulus 18% low and 21% (29 cases); index 1% high and 3% (34 cases); dielectric constant κ 3% low and 37% (76 cases); Tauc gap 13% low and 23% (31 cases, and 1 with no value). Over amorphous materials of all sorts, they were 1% high and 2% for 50 bond lengths, and 1% high and 13% for 53 coordination numbers. No formation energy or thermal conductivity was compared. Those cases had ε∞ from VASP's finite field at one k-point, so the index and κ with our DFT code's ε∞ haven't been compared with measurements.", "properties": {"density": {"bar": "met", "least_change_taken_as_resolved": "12%"}, "Young's modulus": {"bar": "missed, with an error in a change of 21% (23% among films), against a bar of 11% and 64% for predicting no change", "least_change_taken_as_resolved": "26%"}, "refractive index": {"bar": "missed, with an error in a change of 4.1% among films, against a bar of 3.5% and 19% for predicting no change", "least_change_taken_as_resolved": "7%"}, "dielectric constant κ": {"bar": "missed, with an error in a change of 37% (45% among films), against a bar of 15% and 90% for predicting no change", "least_change_taken_as_resolved": "57%"}, "mean bond length": {"bar": "missed, with an error in a change of 2.7% among films, against a bar of 2% and 22% for predicting no change", "least_change_taken_as_resolved": "4%"}, "mean coordination number": {"bar": "missed, with an error in a change of 13% (15% among films), against a bar of 10% and 69% for predicting no change", "least_change_taken_as_resolved": "17%"}}}, "atoms_in_the_cell": {"Ga": 5, "In": 25, "O": 63, "Si": 9}, "density_g_per_cm3": 5.545, "youngs_modulus_gpa": 103.464, "mean_coordination": 5.179, "mean_bond_length_angstrom": 2.038, "formation_energy_ev_per_atom": -2.096, "static_dielectric_constant": 12.01, "refractive_index": 1.947, "bulk_modulus_gpa": 101.772, "shear_modulus_gpa": 38.88, "electronic_dielectric_constant": 3.653, "hse06_gap_between_levels_at_gamma_ev": 2.929, "failures": [], "structure_from_the_learned_potential": {"cubic_cell_side_angstrom": 11.059, "positions_angstrom": {"Ga": [[4.086, 5.576, 5.693], [4.773, 2.652, 4.457], [2.467, 2.949, 1.696], [3.122, 9.72, 6.244], [10.482, 2.331, 3.727]], "In": [[0.896, 7.324, 5.327], [3.242, 2.637, 7.488], [1.064, 6.754, 10.544], [2.24, 0.632, 10.777], [7.622, 10.921, 10.586], [7.437, 5.072, 7.064], [5.674, 0.05, 5.362], [7.193, 1.877, 2.193], [6.663, 8.97, 2.499], [9.539, 10.851, 5.874], [4.452, 8.722, 0.19], [5.088, 1.706, 10.188], [6.805, 4.262, 0.043], [3.693, 0.341, 2.72], [6.009, 7.925, 5.859], [10.609, 2.836, 6.885], [7.489, 7.269, 10.154], [5.803, 9.668, 8.692], [8.848, 7.985, 4.696], [1.781, 3.803, 4.482], [4.705, 5.621, 8.938], [3.414, 8.232, 3.512], [10.981, 3.438, 10.376], [9.746, 8.432, 7.888], [6.285, 5.573, 3.173]], "O": [[9.469, 4.494, 7.653], [1.554, 2.985, 6.358], [3.64, 4.668, 7.367], [10.06, 10.519, 7.885], [6.884, 3.083, 7.12], [9.356, 4.647, 2.653], [6.776, 3.835, 2.165], [10.96, 6.552, 6.98], [3.181, 2.388, 3.514], [9.465, 0.657, 10.353], [7.986, 7.645, 6.608], [6.908, 5.499, 9.176], [2.012, 10.203, 7.53], [0.673, 10.777, 9.671], [10.296, 6.494, 4.252], [5.442, 10.605, 10.515], [9.062, 1.704, 7.861], [4.903, 6.942, 4.29], [1.396, 2.455, 0.275], [7.551, 0.621, 6.138], [5.34, 5.739, 1.103], [0.2, 2.019, 8.797], [2.808, 8.036, 5.662], [9.213, 1.397, 2.785], [8.001, 5.171, 4.922], [2.36, 5.684, 4.878], [3.105, 5.949, 10.508], [5.066, 3.78, 10.044], [10.342, 3.884, 4.867], [0.853, 8.194, 8.927], [3.747, 1.591, 1.003], [2.068, 10.531, 1.598], [5.55, 6.172, 6.818], [0.715, 8.329, 0.713], [3.651, 10.415, 4.612], [5.077, 4.398, 4.581], [10.628, 10.288, 1.947], [7.587, 7.261, 3.228], [7.883, 10.645, 1.714], [1.333, 8.668, 3.339], [0.519, 5.07, 9.138], [0.826, 3.0, 2.839], [9.111, 3.681, 0.195], [6.571, 8.444, 0.544], [4.638, 9.565, 2.231], [5.72, 1.273, 3.553], [4.523, 1.734, 6.041], [6.893, 1.851, 0.179], [3.366, 1.4, 9.084], [4.97, 9.602, 6.831], [9.022, 10.051, 3.965], [9.506, 6.762, 9.12], [2.905, 9.642, 10.019], [10.401, 8.881, 5.861], [6.558, 9.425, 4.549], [10.964, 5.406, 0.65], [3.367, 7.345, 1.541], [2.955, 4.69, 1.845], [8.189, 5.997, 0.671], [7.852, 9.173, 9.192], [6.601, 0.816, 8.581], [10.641, 1.361, 5.271], [5.169, 7.74, 9.412]], "Si": [[3.717, 5.825, 0.997], [9.454, 5.101, 4.204], [9.276, 10.803, 2.572], [9.442, 5.053, 1.064], [7.481, 1.646, 7.464], [10.361, 0.62, 9.032], [0.937, 9.354, 1.892], [1.639, 9.599, 8.987], [10.402, 5.71, 8.209]]}}, "structure_relaxed_by_dft": {"cubic_cell_side_angstrom": 11.029, "positions_angstrom": {"Ga": [[4.043, 5.564, 5.703], [4.768, 2.636, 4.458], [2.491, 2.941, 1.7], [3.088, 9.707, 6.209], [10.468, 2.362, 3.74]], "In": [[0.875, 7.295, 5.29], [3.228, 2.606, 7.48], [1.047, 6.759, 10.518], [2.235, 0.619, 10.745], [7.564, 10.706, 10.666], [7.436, 5.117, 7.034], [5.688, 0.04, 5.353], [7.17, 1.88, 2.162], [6.696, 8.943, 2.499], [9.525, 10.812, 5.867], [4.444, 8.723, 0.186], [5.096, 1.696, 10.136], [6.809, 4.24, 0.003], [3.734, 0.332, 2.694], [5.982, 7.888, 5.841], [10.572, 2.814, 6.895], [7.476, 7.256, 10.107], [5.762, 9.67, 8.638], [8.801, 7.963, 4.679], [1.798, 3.785, 4.489], [4.68, 5.607, 8.919], [3.395, 8.218, 3.494], [10.967, 3.437, 10.369], [9.689, 8.399, 7.876], [6.246, 5.552, 3.159]], "O": [[9.446, 4.459, 7.662], [1.549, 2.95, 6.348], [3.595, 4.639, 7.362], [10.047, 10.482, 7.862], [6.891, 3.112, 7.081], [9.308, 4.59, 2.645], [6.671, 3.825, 2.116], [10.951, 6.484, 6.941], [3.178, 2.355, 3.509], [9.369, 0.544, 10.356], [7.953, 7.453, 6.577], [6.89, 5.483, 9.144], [1.971, 10.215, 7.487], [0.646, 10.756, 9.661], [10.24, 6.481, 4.212], [5.367, 10.575, 10.47], [9.004, 1.672, 7.918], [4.898, 6.941, 4.252], [1.397, 2.437, 0.295], [7.557, 0.655, 6.098], [5.35, 5.856, 1.048], [0.162, 2.007, 8.813], [2.786, 8.012, 5.646], [9.183, 1.449, 2.817], [7.941, 5.118, 4.878], [2.343, 5.681, 4.844], [3.088, 5.965, 10.461], [5.03, 3.776, 10.028], [10.32, 3.897, 4.886], [0.811, 8.18, 8.881], [3.766, 1.578, 0.993], [2.125, 10.444, 1.573], [5.472, 6.182, 6.835], [0.608, 8.313, 0.721], [3.664, 10.356, 4.563], [5.044, 4.392, 4.582], [10.645, 10.367, 1.939], [7.57, 7.218, 3.187], [7.854, 10.684, 1.805], [1.304, 8.648, 3.335], [0.551, 5.054, 9.131], [0.839, 3.029, 2.83], [9.071, 3.681, 0.183], [6.793, 8.649, 0.47], [4.692, 9.51, 2.211], [5.717, 1.256, 3.544], [4.51, 1.699, 6.034], [6.896, 1.796, 0.148], [3.349, 1.379, 9.071], [4.938, 9.565, 6.785], [9.08, 10.016, 3.955], [9.503, 6.725, 9.113], [2.875, 9.584, 9.962], [10.346, 8.82, 5.87], [6.636, 9.385, 4.579], [10.943, 5.39, 0.674], [3.31, 7.36, 1.522], [3.027, 4.678, 1.831], [8.166, 6.001, 0.67], [7.814, 9.117, 9.025], [6.473, 0.815, 8.479], [10.62, 1.362, 5.28], [5.183, 7.733, 9.444]], "Si": [[3.717, 5.85, 0.973], [9.41, 5.079, 4.189], [9.284, 10.833, 2.594], [9.41, 5.045, 1.069], [7.436, 1.655, 7.444], [10.261, 0.614, 9.028], [0.921, 9.343, 1.885], [1.596, 9.59, 8.944], [10.398, 5.673, 8.191]]}}, "run_times": ["r²SCAN response to a field in our DFT code, 4 runs (102 atoms): 26 to 28 s each on one H100."]}